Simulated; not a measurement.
{"material": "amorphous SiO₂/largely crystalline HfO₂ with an oxide layer of 50% Sc and 50% Tc", "family": "dipole layers between amorphous silica and largely crystalline hafnia", "design": {"dopant": "Sc", "codopant": "Tc", "share": 50}, "added_cations_1e14_per_cm2": {"Sc": 3.63, "Tc": 3.63}, "method": "Learned potentials made this structure. NEP89 quenched the two films, and PET-MAD relaxed them, and then, with every mass set to 25 u, melted the middle of the stack at 5000 K, held it at 3200 K for 4.5 ps, cooled it to 1400 K in 9 ps and then to 100 K, and relaxed it. r²SCAN at 500 eV (PAW, Γ point, dipole correction) then relaxed it for up to 12 steps, towards 0.12 eV/Å. Atoms tagged 0 stayed where the potentials put them, and those tagged 2 moved as one body. The undoped stacks' and crystalline oxides' values were calculated beforehand in the DFT code, with the same PAW files. A threshold shift is the vacuum step of a blank, which is the same stack with a layer of HfO₂, less this stack's. In trials with Tc alone, no chain of bonds joined the silica to the hafnia in 8 of 11 cells. The shift of such a cell is that of two separate faces with the oxide between them, and not of a bonded gate stack.", "check_against_measurements": "This method missed its check: for six elements, differences between mean shifts were 0.32 V off, where 0.25 was allowed and predicting no change gives 0.44. That supports a large change's direction, and not its size. The other quantities are unchecked. Measured with Sc alone, in other stacks: −0.05 V for a whole film of its oxide, with fixed charge taken out (Adachi et al., ECS Transactions 11(4), 157, 2007). No measured shift was compared for Tc.", "limits": "There is no silicon channel, gate metal or fixed charge, and the layer was put at the interface by hand. The potentials have no explicit long-range electrostatics. PET-MAD's energies favour large dipoles more than r²SCAN's do, so it probably exaggerates differences between layers. The slab's free faces can set its gap. The melt's height is fixed by an assumed volume for each oxide, which the added thickness mostly repeats.", "note": "This is one small glass. Its step scatters from glass to glass by 0.6 to 1.2 V, depending on the layer, so only the mean of many is a prediction. A state's shares are as the DFT code divides it among the atoms, and another division would give other shares.", "zero_of_the_shifts": "The blank only adds HfO₂ to HfO₂, which should shift nothing, yet its vacuum step lies 0.26 ± 0.05 V from that of the stack with no layer, for an unknown cause. So the zero of these shifts is unsure by about that much, and those from the blank were mostly more negative than the measured ones. This layer's mean shift is negative from the blank and positive from the stack with no layer, so the calculation doesn't show which way it moves a threshold.", "threshold_shift_of_all_cells_V": {"mean": -0.241, "standard_error": 0.084, "cells": 105, "mean_from_the_stack_with_no_layer": 0.039}, "r2SCAN": {"vacuum_step_hafnia_less_silica_eV": -1.572, "slab_gap_eV": 1.6, "highest_filled_state_shares": {"O": 0.95, "Si": 0.0, "Hf": 0.05, "Tc": 0.0, "Sc": 0.0}, "lowest_empty_state_shares": {"O": 0.47, "Si": 0.0, "Hf": 0.02, "Tc": 0.5, "Sc": 0.01}, "threshold_shift_V": 0.203, "largest_force_left_eV_per_angstrom": 0.169, "dopants": {"Sc": {"effective_coordination_number": 4.35, "oxygen_bond_angstrom": 2.036, "share_of_its_oxygens_on_Si": 0.53, "share_of_its_oxygens_on_Hf": 0.27}, "Tc": {"effective_coordination_number": 4.0, "oxygen_bond_angstrom": 1.739, "share_of_its_oxygens_on_Si": 0.11, "share_of_its_oxygens_on_Hf": 0.5}}, "Si_O_Si_bridges": 44, "oxygens_on_one_Si": 8, "O_O_bonds": 0}, "structure_from_the_learned_potentials": {"cell_angstrom": [10.5, 10.5, 31.0], "elements": "O O Si O O O O Si Si O O Si O O O Si O O Si Si Si O O Si O O O Si O O Si Si O O O O O Si Si O O O Si Si O O Si O O Si O O O O O O O O O Si O Si Si O O O O Si Si O O Si Hf O O O Hf Hf O O O Hf O Hf O Hf Hf O O Hf Hf O O O O Hf O O O O Hf Hf O Hf Hf O O O O O O O O O Hf Hf Hf Hf O O O O O Hf O O Hf O O O O Hf O O O Hf Hf O O O Hf O O O O Tc Tc O O O O O O Sc O Sc O O O O Sc O Sc Tc O O O O Tc O O O", "tags": "1000101110101100011011011111001100111011010100010001010111100101000010001122121211112122222221222112121221121122111212221221111111121222112212211111111111111111111111111111", "positions_angstrom": [[9.809, 2.293, 11.041], [0.514, 7.755, 8.269], [7.578, 5.099, 6.308], [5.448, 2.96, 7.662], [10.371, 10.105, 11.043], [6.96, 9.418, 6.091], [10.093, 6.362, 13.293], [8.558, 3.197, 11.466], [2.607, 0.557, 9.674], [1.35, 4.02, 5.724], [8.881, 8.558, 12.829], [0.034, 3.964, 6.708], [1.273, 1.446, 9.712], [3.5, 8.988, 13.067], [3.249, 5.728, 5.954], [6.077, 6.374, 8.562], [7.47, 6.648, 5.734], [10.134, 6.232, 10.288], [10.3, 1.009, 10.234], [3.808, 7.034, 6.718], [5.928, 3.338, 10.78], [7.484, 3.5, 10.281], [5.039, 7.69, 5.889], [7.742, 0.826, 12.626], [1.487, 5.41, 11.915], [7.784, 0.406, 11.005], [5.676, 1.732, 10.732], [5.598, 6.003, 11.634], [6.71, 7.757, 7.995], [0.316, 5.029, 7.899], [6.395, 0.36, 10.098], [2.219, 9.285, 12.07], [4.504, 6.445, 8.092], [2.979, 3.756, 7.795], [7.689, 2.463, 12.646], [2.784, 0.029, 11.211], [9.24, 4.527, 12.001], [4.164, 3.02, 8.619], [10.358, 5.673, 11.836], [9.231, 0.525, 13.234], [4.05, 3.232, 5.471], [2.101, 6.059, 9.483], [5.555, 2.891, 6.056], [9.952, 9.723, 12.592], [9.461, 0.794, 8.902], [3.743, 1.508, 9.027], [9.966, 0.881, 7.372], [5.582, 9.594, 10.687], [0.534, 10.145, 7.06], [2.902, 4.169, 6.204], [2.411, 9.718, 8.799], [6.215, 6.261, 10.151], [6.595, 4.036, 5.544], [5.806, 4.423, 12.02], [0.008, 2.388, 7.096], [0.634, 5.106, 16.596], [6.313, 7.046, 12.665], [3.991, 6.311, 11.532], [1.98, 7.936, 11.238], [0.559, 6.25, 8.91], [9.084, 4.483, 6.142], [3.346, 8.61, 14.693], [1.488, 8.949, 7.714], [4.673, 3.885, 9.877], [8.576, 0.774, 6.562], [6.12, 1.372, 5.881], [6.996, 5.216, 7.843], [7.029, 0.372, 6.817], [2.468, 6.389, 11.027], [2.605, 8.134, 6.828], [6.599, 0.377, 8.441], [6.583, 7.89, 6.37], [1.446, 2.195, 19.463], [2.495, 7.907, 19.846], [6.553, 5.565, 25.521], [1.634, 0.317, 23.715], [4.028, 3.871, 21.214], [2.745, 9.064, 23.997], [8.544, 3.59, 16.558], [9.411, 3.815, 23.516], [5.213, 8.826, 21.108], [9.119, 0.856, 18.021], [10.458, 2.37, 17.972], [9.809, 4.029, 21.361], [4.111, 2.067, 25.485], [9.579, 7.449, 21.382], [0.158, 0.314, 25.102], [4.164, 0.318, 23.521], [9.359, 2.067, 25.476], [2.748, 2.067, 24.006], [7.995, 5.564, 23.993], [9.358, 5.57, 25.472], [6.554, 9.06, 25.522], [2.535, 0.126, 19.945], [1.302, 2.065, 25.529], [5.409, 0.311, 25.106], [4.161, 3.814, 23.522], [0.363, 2.107, 21.261], [0.224, 0.265, 19.374], [6.88, 3.812, 23.714], [3.876, 7.286, 21.371], [5.408, 7.312, 25.099], [0.138, 5.835, 21.475], [5.409, 3.813, 25.107], [7.997, 2.064, 23.999], [5.94, 3.663, 20.628], [8.207, 9.228, 21.907], [1.631, 3.815, 23.716], [0.276, 9.118, 21.408], [5.24, 6.113, 20.483], [9.408, 7.314, 23.51], [6.881, 0.313, 23.712], [8.121, 5.429, 21.792], [6.56, 0.024, 13.338], [6.929, 9.261, 20.294], [0.156, 3.815, 25.105], [9.975, 4.423, 17.984], [2.745, 5.566, 23.999], [1.3, 5.567, 25.523], [9.412, 0.318, 23.514], [5.447, 10.456, 16.637], [4.159, 7.312, 23.515], [6.554, 2.061, 25.525], [7.118, 2.138, 20.12], [8.275, 2.015, 21.841], [3.312, 2.047, 21.902], [3.975, 0.166, 21.379], [0.996, 9.506, 13.136], [1.664, 9.255, 17.68], [3.004, 5.511, 21.873], [10.364, 8.059, 19.194], [0.156, 7.314, 25.097], [5.758, 0.672, 20.494], [1.628, 7.315, 23.705], [4.111, 9.063, 25.472], [7.995, 9.064, 23.991], [7.122, 5.491, 19.955], [8.354, 0.277, 19.896], [6.879, 7.314, 23.704], [1.303, 9.062, 25.522], [9.75, 0.373, 21.435], [9.36, 9.065, 25.467], [4.109, 5.567, 25.477], [8.473, 3.804, 19.789], [2.942, 9.05, 22.01], [2.122, 1.109, 15.846], [6.922, 4.228, 16.41], [2.352, 7.426, 14.974], [7.387, 1.827, 18.179], [4.934, 8.462, 14.919], [8.625, 5.929, 18.277], [2.886, 10.033, 15.393], [0.574, 4.095, 19.652], [8.271, 7.196, 14.096], [2.696, 2.321, 14.849], [0.695, 6.343, 15.091], [7.177, 8.057, 15.871], [0.46, 1.024, 15.638], [7.068, 5.478, 15.234], [9.567, 7.268, 15.644], [5.607, 9.012, 12.583], [6.857, 8.812, 18.271], [8.72, 7.852, 17.367], [5.751, 8.815, 16.739], [9.198, 9.728, 17.071], [3.114, 3.256, 19.625], [2.43, 1.536, 17.487], [7.842, 7.424, 20.214], [1.324, 9.11, 19.304], [5.884, 3.082, 15.785], [6.263, 4.803, 17.925], [4.459, 7.977, 17.43]]}, "structure_after_r2SCAN": {"cell_angstrom": [10.5, 10.5, 31.0], "elements": "O O Si O O O O Si Si O O Si O O O Si O O Si Si Si O O Si O O O Si O O Si Si O O O O O Si Si O O O Si Si O O Si O O Si O O O O O O O O O Si O Si Si O O O O Si Si O O Si Hf O O O Hf Hf O O O Hf O Hf O Hf Hf O O Hf Hf O O O O Hf O O O O Hf Hf O Hf Hf O O O O O O O O O Hf Hf Hf Hf O O O O O Hf O O Hf O O O O Hf O O O Hf Hf O O O Hf O O O O Tc Tc O O O O O O Sc O Sc O O O O Sc O Sc Tc O O O O Tc O O O", "tags": "1000101110101100011011011111001100111011010100010001010111100101000010001122121211112122222221222112121221121122111212221221111111121222112212211111111111111111111111111111", "positions_angstrom": [[9.851, 2.394, 10.986], [0.514, 7.755, 8.269], [7.578, 5.099, 6.308], [5.448, 2.96, 7.662], [10.438, 10.194, 11.027], [6.96, 9.418, 6.091], [10.259, 6.512, 13.197], [8.606, 3.278, 11.474], [2.599, 0.571, 9.652], [1.35, 4.02, 5.724], [8.884, 8.633, 12.691], [0.034, 3.964, 6.708], [1.288, 1.493, 9.658], [3.614, 8.984, 12.944], [3.249, 5.728, 5.954], [6.077, 6.374, 8.562], [7.47, 6.648, 5.734], [10.153, 6.22, 10.282], [10.32, 1.083, 10.205], [3.808, 7.034, 6.718], [5.955, 3.382, 10.763], [7.522, 3.582, 10.302], [5.039, 7.69, 5.889], [7.829, 0.892, 12.619], [1.561, 5.387, 11.866], [7.848, 0.48, 10.997], [5.734, 1.777, 10.715], [5.635, 6.019, 11.631], [6.71, 7.757, 7.995], [0.316, 5.029, 7.899], [6.451, 0.403, 10.095], [2.277, 9.275, 12.018], [4.504, 6.445, 8.092], [2.979, 3.756, 7.795], [7.787, 2.522, 12.664], [2.775, 0.06, 11.189], [9.298, 4.586, 12.074], [4.164, 3.02, 8.619], [10.442, 5.689, 11.816], [9.321, 0.563, 13.229], [4.05, 3.232, 5.471], [2.117, 6.064, 9.442], [5.555, 2.891, 6.056], [10.008, 9.762, 12.546], [9.461, 0.794, 8.902], [3.743, 1.508, 9.027], [9.966, 0.881, 7.372], [5.648, 9.637, 10.681], [0.534, 10.145, 7.06], [2.902, 4.169, 6.204], [2.411, 9.718, 8.799], [6.244, 6.26, 10.146], [6.595, 4.036, 5.544], [5.818, 4.438, 12.022], [0.008, 2.388, 7.096], [1.197, 5.482, 16.337], [6.37, 7.054, 12.643], [4.031, 6.325, 11.509], [2.016, 7.925, 11.199], [0.559, 6.25, 8.91], [9.084, 4.483, 6.142], [3.585, 8.924, 14.598], [1.488, 8.949, 7.714], [4.685, 3.9, 9.865], [8.576, 0.774, 6.562], [6.12, 1.372, 5.881], [6.996, 5.216, 7.843], [7.029, 0.372, 6.817], [2.522, 6.384, 10.973], [2.605, 8.134, 6.828], [6.599, 0.377, 8.441], [6.583, 7.89, 6.37], [2.153, 2.641, 19.205], [3.294, 8.433, 19.524], [7.3, 6.045, 25.22], [2.381, 0.797, 23.414], [4.726, 4.314, 20.921], [3.492, 9.544, 23.696], [9.262, 3.955, 16.225], [10.158, 4.295, 23.215], [5.996, 9.346, 20.998], [9.828, 1.254, 17.657], [11.154, 2.819, 17.766], [10.539, 4.492, 21.078], [4.858, 2.547, 25.184], [10.301, 7.905, 21.062], [0.906, 0.793, 24.801], [4.911, 0.797, 23.22], [10.106, 2.546, 25.175], [3.495, 2.546, 23.705], [8.742, 6.044, 23.692], [10.105, 6.049, 25.171], [7.302, 9.54, 25.22], [3.216, 0.63, 19.675], [2.049, 2.545, 25.228], [6.157, 0.791, 24.805], [4.908, 4.294, 23.221], [1.069, 2.565, 20.984], [0.884, 0.704, 19.082], [7.627, 4.292, 23.413], [4.639, 7.786, 21.066], [6.155, 7.792, 24.798], [0.865, 6.302, 21.204], [6.156, 4.293, 24.806], [8.744, 2.544, 23.698], [6.654, 4.156, 20.406], [8.948, 9.683, 21.6], [2.378, 4.295, 23.415], [1.01, 9.598, 21.085], [6.008, 6.722, 20.069], [10.156, 7.793, 23.209], [7.628, 0.793, 23.411], [8.857, 5.982, 21.471], [6.643, 0.111, 13.329], [7.625, 9.754, 20.032], [0.903, 4.294, 24.804], [10.597, 4.811, 17.75], [3.492, 6.046, 23.698], [2.048, 6.047, 25.222], [10.16, 0.798, 23.213], [5.815, 10.819, 16.294], [4.906, 7.792, 23.214], [7.301, 2.541, 25.224], [7.815, 2.61, 19.816], [8.969, 2.47, 21.54], [4.009, 2.52, 21.607], [4.688, 0.647, 21.088], [1.045, 9.46, 13.092], [2.3, 9.806, 17.432], [3.795, 6.002, 21.558], [11.169, 8.394, 18.98], [0.903, 7.794, 24.796], [6.432, 1.149, 20.135], [2.375, 7.795, 23.404], [4.858, 9.542, 25.17], [8.742, 9.543, 23.69], [7.832, 5.95, 19.67], [9.024, 0.774, 19.587], [7.626, 7.794, 23.403], [2.05, 9.541, 25.22], [10.444, 0.839, 21.12], [10.107, 9.545, 25.166], [4.856, 6.047, 25.176], [9.185, 4.238, 19.54], [3.662, 9.524, 21.699], [2.45, 1.492, 15.608], [7.542, 4.301, 16.252], [2.552, 7.895, 15.152], [8.126, 2.309, 17.849], [5.166, 8.732, 14.78], [9.172, 6.272, 18.013], [3.254, 10.513, 14.99], [1.278, 4.567, 19.388], [8.44, 7.237, 13.999], [2.73, 2.708, 14.505], [0.973, 6.736, 14.907], [7.411, 8.299, 15.701], [0.768, 1.268, 15.737], [7.439, 5.584, 15.092], [9.782, 7.514, 15.474], [5.773, 9.048, 12.551], [7.179, 9.252, 18.049], [9.005, 8.181, 17.179], [6.082, 9.193, 16.563], [9.684, 9.969, 17.017], [3.823, 3.708, 19.32], [3.068, 1.973, 17.132], [8.613, 7.958, 19.776], [2.011, 9.551, 19.059], [6.586, 3.085, 15.634], [6.903, 4.904, 17.759], [4.738, 8.477, 17.272]]}, "run_times": ["melt and quench of 2 cells with the learned potential PET-MAD, 64 runs (172 atoms): 2,296 to 7,483 s each on 4 vCPUs (AMD EPYC, Intel Xeon).", "r²SCAN relaxation, 128 runs (172 atoms): 174 to 1,281 s each on 16 vCPUs (AMD EPYC, Intel Xeon).", "HSE06 single point, 4 runs (172 atoms): 741 to 2,002 s each on 16 vCPUs (AMD EPYC, Intel Xeon)."]}